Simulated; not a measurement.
{"material": "amorphous B₀.₈Ti₀.₂O₁.₆ on GaN", "family": "amorphous insulators on GaN and silicon carbide", "design": {"channel": "GaN", "host": "B", "guest": "Ti", "share": 0.2, "nitrogen": 0}, "what": "one periodic stack of amorphous B₀.₈Ti₀.₂O₁.₆ and GaN(0001), with two interfaces", "formula": "Ga120Ti10B40H18N120O89", "method": "Quenched from the melt with the learned potential PET-MAD, and partly relaxed in r²SCAN with the channel's inner planes held. The barriers use this stack's line-up, HSE06 edges for the channel, and dielectric-dependent PBE0 edges for the vibrating glass. The channel is two mirrored halves, whose backs are capped with hydrogen and face each other across a gap.", "check_against_measurements": {"summary": "Barriers for holes were compared with 18 photoemission values from three groups, mostly of simple oxides on GaN. A change of insulator within one group's values was 0.63 eV off, against 1.03 eV for predicting no change, but among the metal oxides alone it was hardly better than predicting no change. Barriers for electrons failed the same check (1.6 eV off, no better than no change), and oxynitrides, the interface's own dipole and the other properties are unchecked.", "properties": {"barrier for holes": {"bar": "missed, with an error in a change of 0.63 eV, where 0.5 was allowed and predicting no change gives 1.03", "least_change_taken_as_resolved": "0.65 eV"}}, "failed": {"barrier for electrons": "an error in a change of 1.63 eV, against a bar of 0.50 and 1.60 for predicting no change"}}, "known_limit": "Against 12 measured cases on GaN and SiC, ten of this method's conduction edges were within about 0.8 eV, as often high as low. MgO's was about 3 eV too low, and that of an oxide of Al and Ti 1.5 eV too high. So a change in the barrier for electrons between insulators was no better than predicting none.", "caveats": ["By our own rule, a cell is partly crystallised if its cations' strongest Bragg peak is over half a perfect crystal's. Glassy ones have 0.15 to 0.4 of it, and some lie between.", "The hybrid's gaps of these glasses can miss those of real films by about 2 eV either way. Silica's is 9.9 eV against a measured 8.9 (Afanas'ev and Stesmans, 2000), and MgO's barriers on GaN are 2.3 eV for holes and 0.1 for electrons, against a measured 1.2 and 2.8 (Supardan and colleagues, 2019)."], "quench_ps": 13.8, "partly_crystallised": false, "strongest_bragg_peak_of_the_cations": 0.256, "barriers_ev": {"electrons": 2.267, "holes": 1.963}, "r2scan_gap_at_one_k_point_ev": 2.342, "largest_force_left_ev_angstrom": 0.044, "structure_from_learned_potential": {"lattice_angstrom": [[9.567, 5.524, 0.0], [-9.567, 5.524, 0.0], [0.0, 0.0, 49.338]], "sites_fractional": [["Ga", 0.0015, 0.499, 0.5699], ["Ga", 0.1617, 0.8324, 0.5667], ["Ga", 0.0006, 0.9938, 0.5671], ["Ga", 0.1668, 0.3295, 0.5674], ["Ga", 0.3314, 0.6628, 0.5666], ["Ga", 0.3301, 0.1698, 0.5692], ["Ga", 0.499, 0.4978, 0.5698], ["Ga", 0.6667, 0.8314, 0.5622], ["Ga", 0.4965, 0.0005, 0.5688], ["Ga", 0.6679, 0.3309, 0.5702], ["Ga", 0.8356, 0.6646, 0.568], ["Ga", 0.8304, 0.1637, 0.569], ["N", 0.166, 0.6658, 0.5555], ["N", 0.3324, 0.0027, 0.5561], ["N", 0.1636, 0.1643, 0.5544], ["N", 0.3336, 0.4963, 0.5548], ["N", 0.4993, 0.8338, 0.5559], ["N", 0.5023, 0.3329, 0.5566], ["N", 0.6656, 0.6639, 0.5555], ["N", 0.8341, 0.9988, 0.5556], ["N", 0.6642, 0.1632, 0.5554], ["N", 0.8344, 0.4956, 0.5562], ["N", 0.9948, 0.8278, 0.5531], ["N", 0.9989, 0.3307, 0.5565], ["Ga", 0.1655, 0.6662, 0.516], ["Ga", 0.3333, 0.0011, 0.5163], ["Ga", 0.1669, 0.1666, 0.5156], ["Ga", 0.3337, 0.4988, 0.5157], ["Ga", 0.4987, 0.834, 0.5153], ["Ga", 0.5006, 0.333, 0.5168], ["Ga", 0.6666, 0.6644, 0.5155], ["Ga", 0.8354, 0.0017, 0.5154], ["Ga", 0.6664, 0.1668, 0.5163], ["Ga", 0.8336, 0.4987, 0.5165], ["Ga", 0.9991, 0.8325, 0.5149], ["Ga", 1.0, 0.3334, 0.5165], ["N", 0.0, 0.5, 0.5031], ["N", 0.1667, 0.8333, 0.5031], ["N", 0.0, 0.0, 0.5031], ["N", 0.1667, 0.3333, 0.5031], ["N", 0.3333, 0.6667, 0.5031], ["N", 0.3333, 0.1667, 0.5031], ["N", 0.5, 0.5, 0.5031], ["N", 0.6667, 0.8333, 0.5031], ["N", 0.5, 0.0, 0.5031], ["N", 0.6667, 0.3333, 0.5031], ["N", 0.8333, 0.6667, 0.5031], ["N", 0.8333, 0.1667, 0.5031], ["Ga", 0.0, 0.5, 0.4634], ["Ga", 0.1667, 0.8333, 0.4634], ["Ga", 0.0, 0.0, 0.4634], ["Ga", 0.1667, 0.3333, 0.4634], ["Ga", 0.3333, 0.6667, 0.4634], ["Ga", 0.3333, 0.1667, 0.4634], ["Ga", 0.5, 0.5, 0.4634], ["Ga", 0.6667, 0.8333, 0.4634], ["Ga", 0.5, 0.0, 0.4634], ["Ga", 0.6667, 0.3333, 0.4634], ["Ga", 0.8333, 0.6667, 0.4634], ["Ga", 0.8333, 0.1667, 0.4634], ["N", 0.1667, 0.6667, 0.4504], ["N", 0.3333, 1.0, 0.4504], ["N", 0.1667, 0.1667, 0.4504], ["N", 0.3333, 0.5, 0.4504], ["N", 0.5, 0.8333, 0.4504], ["N", 0.5, 0.3333, 0.4504], ["N", 0.6667, 0.6667, 0.4504], ["N", 0.8333, 1.0, 0.4504], ["N", 0.6667, 0.1667, 0.4504], ["N", 0.8333, 0.5, 0.4504], ["N", 0.0, 0.8333, 0.4504], ["N", 1.0, 0.3333, 0.4504], ["Ga", 0.1667, 0.6667, 0.4108], ["Ga", 0.3333, 1.0, 0.4108], ["Ga", 0.1667, 0.1667, 0.4108], ["Ga", 0.3333, 0.5, 0.4108], ["Ga", 0.5, 0.8333, 0.4108], ["Ga", 0.5, 0.3333, 0.4108], ["Ga", 0.6667, 0.6667, 0.4108], ["Ga", 0.8333, 1.0, 0.4108], ["Ga", 0.6667, 0.1667, 0.4108], ["Ga", 0.8333, 0.5, 0.4108], ["Ga", 0.0, 0.8333, 0.4108], ["Ga", 1.0, 0.3333, 0.4108], ["N", 0.0, 0.5, 0.3978], ["N", 0.1667, 0.8333, 0.3978], ["N", 0.0, 0.0, 0.3978], ["N", 0.1667, 0.3333, 0.3978], ["N", 0.3333, 0.6667, 0.3978], ["N", 0.3333, 0.1667, 0.3978], ["N", 0.5, 0.5, 0.3978], ["N", 0.6667, 0.8333, 0.3978], ["N", 0.5, 0.0, 0.3978], ["N", 0.6667, 0.3333, 0.3978], ["N", 0.8333, 0.6667, 0.3978], ["N", 0.8333, 0.1667, 0.3978], ["Ga", 0.0, 0.5, 0.3581], ["Ga", 0.1667, 0.8333, 0.3581], ["Ga", 0.0, 0.0, 0.3581], ["Ga", 0.1667, 0.3333, 0.3581], ["Ga", 0.3333, 0.6667, 0.3581], ["Ga", 0.3333, 0.1667, 0.3581], ["Ga", 0.5, 0.5, 0.3581], ["Ga", 0.6667, 0.8333, 0.3581], ["Ga", 0.5, 0.0, 0.3581], ["Ga", 0.6667, 0.3333, 0.3581], ["Ga", 0.8333, 0.6667, 0.3581], ["Ga", 0.8333, 0.1667, 0.3581], ["N", 0.1667, 0.6667, 0.3451], ["N", 0.3333, 1.0, 0.3451], ["N", 0.1667, 0.1667, 0.3451], ["N", 0.3333, 0.5, 0.3451], ["N", 0.5, 0.8333, 0.3451], ["N", 0.5, 0.3333, 0.3451], ["N", 0.6667, 0.6667, 0.3451], ["N", 0.8333, 1.0, 0.3451], ["N", 0.6667, 0.1667, 0.3451], ["N", 0.8333, 0.5, 0.3451], ["N", 0.0, 0.8333, 0.3451], ["N", 1.0, 0.3333, 0.3451], ["H", 0.3333, 1.0, 0.3245], ["H", 0.1667, 0.1667, 0.3245], ["H", 0.3333, 0.5, 0.3245], ["H", 0.5, 0.8333, 0.3245], ["H", 0.6667, 0.6667, 0.3245], ["H", 0.6667, 0.1667, 0.3245], ["H", 0.8333, 0.5, 0.3245], ["H", 0.0, 0.8333, 0.3245], ["H", 1.0, 0.3333, 0.3245], ["Ga", 0.0012, 0.4974, 0.0028], ["Ga", 0.167, 0.8321, 0.9989], ["Ga", 0.0018, 0.0019, 0.0006], ["Ga", 0.1698, 0.3319, 0.0], ["Ga", 0.3343, 0.667, 0.9999], ["Ga", 0.3259, 0.1544, 0.0008], ["Ga", 0.5013, 0.4982, 0.0003], ["Ga", 0.666, 0.8325, 0.9994], ["Ga", 0.5038, 0.0053, 0.0006], ["Ga", 0.6745, 0.3305, 0.9995], ["Ga", 0.8349, 0.6662, 0.9992], ["Ga", 0.8398, 0.1691, 0.0002], ["N", 0.1686, 0.665, 0.0132], ["N", 0.3331, 0.993, 0.0139], ["N", 0.168, 0.1664, 0.0143], ["N", 0.336, 0.499, 0.0131], ["N", 0.5008, 0.8364, 0.0128], ["N", 0.501, 0.3275, 0.0099], ["N", 0.6679, 0.6643, 0.0126], ["N", 0.83, 0.9983, 0.0129], ["N", 0.6736, 0.1676, 0.0138], ["N", 0.8323, 0.4989, 0.0136], ["N", 0.0007, 0.8339, 0.0123], ["N", 0.0042, 0.3325, 0.014], ["Ga", 0.1678, 0.6672, 0.0526], ["Ga", 0.333, 0.9982, 0.0529], ["Ga", 0.1665, 0.1667, 0.053], ["Ga", 0.3332, 0.4998, 0.0525], ["Ga", 0.5003, 0.8341, 0.0523], ["Ga", 0.5003, 0.3324, 0.0519], ["Ga", 0.6674, 0.6668, 0.0523], ["Ga", 0.8324, 0.9997, 0.0525], ["Ga", 0.6679, 0.1667, 0.0529], ["Ga", 0.8327, 0.5, 0.0528], ["Ga", 0.0004, 0.8335, 0.0521], ["Ga", 0.0006, 0.3327, 0.0531], ["N", 0.0, 0.5, 0.0656], ["N", 0.1667, 0.8333, 0.0656], ["N", 0.0, 0.0, 0.0656], ["N", 0.1667, 0.3333, 0.0656], ["N", 0.3333, 0.6667, 0.0656], ["N", 0.3333, 0.1667, 0.0656], ["N", 0.5, 0.5, 0.0656], ["N", 0.6667, 0.8333, 0.0656], ["N", 0.5, 0.0, 0.0656], ["N", 0.6667, 0.3333, 0.0656], ["N", 0.8333, 0.6667, 0.0656], ["N", 0.8333, 0.1667, 0.0656], ["Ga", 0.0, 0.5, 0.1053], ["Ga", 0.1667, 0.8333, 0.1053], ["Ga", 0.0, 0.0, 0.1053], ["Ga", 0.1667, 0.3333, 0.1053], ["Ga", 0.3333, 0.6667, 0.1053], ["Ga", 0.3333, 0.1667, 0.1053], ["Ga", 0.5, 0.5, 0.1053], ["Ga", 0.6667, 0.8333, 0.1053], ["Ga", 0.5, 0.0, 0.1053], ["Ga", 0.6667, 0.3333, 0.1053], ["Ga", 0.8333, 0.6667, 0.1053], ["Ga", 0.8333, 0.1667, 0.1053], ["N", 0.1667, 0.6667, 0.1183], ["N", 0.3333, 1.0, 0.1183], ["N", 0.1667, 0.1667, 0.1183], ["N", 0.3333, 0.5, 0.1183], ["N", 0.5, 0.8333, 0.1183], ["N", 0.5, 0.3333, 0.1183], ["N", 0.6667, 0.6667, 0.1183], ["N", 0.8333, 1.0, 0.1183], ["N", 0.6667, 0.1667, 0.1183], ["N", 0.8333, 0.5, 0.1183], ["N", 0.0, 0.8333, 0.1183], ["N", 1.0, 0.3333, 0.1183], ["Ga", 0.1667, 0.6667, 0.1579], ["Ga", 0.3333, 1.0, 0.1579], ["Ga", 0.1667, 0.1667, 0.1579], ["Ga", 0.3333, 0.5, 0.1579], ["Ga", 0.5, 0.8333, 0.1579], ["Ga", 0.5, 0.3333, 0.1579], ["Ga", 0.6667, 0.6667, 0.1579], ["Ga", 0.8333, 1.0, 0.1579], ["Ga", 0.6667, 0.1667, 0.1579], ["Ga", 0.8333, 0.5, 0.1579], ["Ga", 0.0, 0.8333, 0.1579], ["Ga", 1.0, 0.3333, 0.1579], ["N", 0.0, 0.5, 0.1709], ["N", 0.1667, 0.8333, 0.1709], ["N", 0.0, 0.0, 0.1709], ["N", 0.1667, 0.3333, 0.1709], ["N", 0.3333, 0.6667, 0.1709], ["N", 0.3333, 0.1667, 0.1709], ["N", 0.5, 0.5, 0.1709], ["N", 0.6667, 0.8333, 0.1709], ["N", 0.5, 0.0, 0.1709], ["N", 0.6667, 0.3333, 0.1709], ["N", 0.8333, 0.6667, 0.1709], ["N", 0.8333, 0.1667, 0.1709], ["Ga", 0.0, 0.5, 0.2106], ["Ga", 0.1667, 0.8333, 0.2106], ["Ga", 0.0, 0.0, 0.2106], ["Ga", 0.1667, 0.3333, 0.2106], ["Ga", 0.3333, 0.6667, 0.2106], ["Ga", 0.3333, 0.1667, 0.2106], ["Ga", 0.5, 0.5, 0.2106], ["Ga", 0.6667, 0.8333, 0.2106], ["Ga", 0.5, 0.0, 0.2106], ["Ga", 0.6667, 0.3333, 0.2106], ["Ga", 0.8333, 0.6667, 0.2106], ["Ga", 0.8333, 0.1667, 0.2106], ["N", 0.1667, 0.6667, 0.2235], ["N", 0.3333, 1.0, 0.2235], ["N", 0.1667, 0.1667, 0.2235], ["N", 0.3333, 0.5, 0.2235], ["N", 0.5, 0.8333, 0.2235], ["N", 0.5, 0.3333, 0.2235], ["N", 0.6667, 0.6667, 0.2235], ["N", 0.8333, 1.0, 0.2235], ["N", 0.6667, 0.1667, 0.2235], ["N", 0.8333, 0.5, 0.2235], ["N", 0.0, 0.8333, 0.2235], ["N", 1.0, 0.3333, 0.2235], ["H", 0.3333, 1.0, 0.2442], ["H", 0.1667, 0.1667, 0.2442], ["H", 0.3333, 0.5, 0.2442], ["H", 0.5, 0.8333, 0.2442], ["H", 0.6667, 0.6667, 0.2442], ["H", 0.6667, 0.1667, 0.2442], ["H", 0.8333, 0.5, 0.2442], ["H", 0.0, 0.8333, 0.2442], ["H", 1.0, 0.3333, 0.2442], ["Ti", 0.9851, 0.6401, 0.9465], ["B", 0.9063, 0.1847, 0.7257], ["O", 0.7688, 0.2036, 0.8128], ["Ti", 0.7, 0.1795, 0.6259], ["O", 0.1836, 0.8706, 0.6856], ["O", 0.5519, 0.023, 0.6506], ["B", 0.8366, 0.6938, 0.6761], ["B", 0.4946, 0.4979, 0.6326], ["O", 0.9428, 0.785, 0.692], ["O", 0.4385, 0.3115, 0.9437], ["O", 0.6066, 0.2453, 0.7241], ["O", 0.8135, 0.3671, 0.7766], ["O", 0.9484, 0.5974, 0.6387], ["Ti", 0.6991, 0.4832, 0.8336], ["B", 0.9697, 0.364, 0.9046], ["O", 0.9696, 0.0289, 0.9656], ["B", 0.1402, 0.0673, 0.6551], ["Ti", 0.0084, 0.1735, 0.945], ["O", 0.0731, 0.9231, 0.911], ["O", 0.542, 0.8728, 0.8054], ["O", 0.7958, 0.6398, 0.8139], ["B", 0.4544, 0.0488, 0.8563], ["B", 0.9202, 0.7616, 0.8167], ["O", 0.1734, 0.1946, 0.6441], ["O", 0.9592, 0.3975, 0.8786], ["O", 0.7301, 0.5744, 0.6878], ["O", 0.6576, 0.3368, 0.8116], ["O", 0.007, 0.684, 0.9095], ["O", 0.3691, 0.663, 0.9634], ["O", 0.8176, 0.4828, 0.8592], ["O", 0.0436, 0.4954, 0.6067], ["O", 0.493, 0.5349, 0.9607], ["O", 0.8279, 0.6504, 0.6039], ["O", 0.5183, 0.5112, 0.6059], ["B", 0.3489, 0.9853, 0.7745], ["O", 0.3014, 0.2256, 0.8789], ["B", 0.8955, 0.3545, 0.7573], ["O", 0.0162, 0.0932, 0.7731], ["O", 0.5215, 0.3535, 0.6897], ["O", 0.4696, 0.9556, 0.8408], ["B", 0.3205, 0.1868, 0.8537], ["O", 0.0657, 0.8227, 0.869], ["B", 0.2228, 0.2333, 0.6182], ["O", 0.1477, 0.5779, 0.6483], ["Ti", 0.2557, 0.7658, 0.6746], ["O", 0.0645, 0.3205, 0.9103], ["O", 0.2996, 0.554, 0.759], ["Ti", 0.307, 0.1278, 0.9357], ["B", 0.6125, 0.4715, 0.6757], ["O", 0.1581, 0.3092, 0.9634], ["O", 0.834, 0.7198, 0.6489], ["O", 0.6754, 0.0517, 0.6909], ["O", 0.6858, 0.3082, 0.6067], ["O", 0.6211, 0.1636, 0.9227], ["B", 0.5108, 0.0986, 0.9053], ["O", 0.3903, 0.1885, 0.7261], ["O", 0.9295, 0.8876, 0.8141], ["B", 0.5112, 0.2754, 0.7112], ["B", 0.3877, 0.6989, 0.7581], ["B", 0.0466, 0.8054, 0.8965], ["O", 0.3765, 0.4558, 0.9183], ["O", 0.0369, 0.7534, 0.8234], ["B", 0.5973, 0.8267, 0.7862], ["O", 0.8433, 0.6449, 0.9622], ["O", 0.0656, 0.6137, 0.8566], ["B", 0.4579, 0.9222, 0.814], ["B", 0.4458, 0.9442, 0.6309], ["O", 0.2685, 0.4437, 0.8654], ["B", 0.0406, 0.5594, 0.6306], ["B", 0.0025, 0.0445, 0.7471], ["B", 0.0723, 0.2255, 0.7831], ["O", 0.888, 0.3747, 0.9242], ["O", 0.8044, 0.1349, 0.6055], ["O", 0.1801, 0.6326, 0.7013], ["B", 0.7903, 0.1801, 0.6832], ["O", 0.3067, 0.1964, 0.6052], ["B", 0.1099, 0.8882, 0.7505], ["O", 0.8729, 0.2184, 0.9615], ["B", 0.9459, 0.4982, 0.8655], ["B", 0.0406, 0.0265, 0.9127], ["B", 0.8687, 0.166, 0.8109], ["B", 0.0581, 0.73, 0.8496], ["B", 0.2831, 0.4625, 0.7794], ["O", 0.097, 0.0281, 0.6811], ["O", 0.5828, 0.4793, 0.6493], ["O", 0.0208, 0.9816, 0.603], ["O", 0.5173, 0.0704, 0.9654], ["Ti", 0.1446, 0.6418, 0.7364], ["O", 0.2955, 0.2477, 0.8314], ["O", 0.8975, 0.2378, 0.701], ["O", 0.0771, 0.7578, 0.742], ["O", 0.3666, 0.0957, 0.8485], ["O", 0.4392, 0.865, 0.6869], ["Ti", 0.2377, 0.3409, 0.8952], ["O", 0.3248, 0.769, 0.7496], ["O", 0.9275, 0.0359, 0.9128], ["B", 0.4852, 0.1592, 0.7395], ["O", 0.5438, 0.4901, 0.8441], ["O", 0.6218, 0.7845, 0.9635], ["Ti", 0.3649, 0.4327, 0.8357], ["O", 0.5385, 0.0957, 0.8787], ["O", 0.3614, 0.9317, 0.7983], ["O", 0.3488, 0.5076, 0.8037], ["O", 0.1315, 0.7688, 0.9635], ["O", 0.7943, 0.2411, 0.6588], ["O", 0.1984, 0.3245, 0.7736], ["O", 0.1468, 0.968, 0.6398], ["O", 0.5047, 0.0106, 0.6066], ["B", 0.7485, 0.3018, 0.7999], ["O", 0.0009, 0.2603, 0.8013], ["Ti", 0.2436, 0.5108, 0.6257], ["B", 0.8678, 0.6536, 0.6293], ["O", 0.1364, 0.841, 0.6023], ["O", 0.3813, 0.5032, 0.6439], ["B", 0.1004, 0.9302, 0.6138], ["O", 0.2494, 0.0627, 0.9681], ["O", 0.9539, 0.0924, 0.7265], ["O", 0.328, 0.8358, 0.6384], ["O", 0.2234, 0.9675, 0.7663], ["O", 0.4706, 0.0775, 0.7607], ["O", 0.376, 0.0435, 0.9143], ["B", 0.6143, 0.1728, 0.9501], ["B", 0.8685, 0.3438, 0.9526], ["B", 0.8313, 0.923, 0.8072], ["O", 0.868, 0.224, 0.7491], ["O", 0.7162, 0.3049, 0.9615], ["O", 0.8382, 0.0375, 0.8191], ["O", 0.1628, 0.1575, 0.9216], ["O", 0.0272, 0.939, 0.7412], ["O", 0.7276, 0.8431, 0.7892], ["B", 0.5538, 0.9773, 0.6774], ["O", 0.5254, 0.7551, 0.7638], ["O", 0.0054, 0.4705, 0.747], ["B", 0.4317, 0.4306, 0.9407], ["B", 0.073, 0.8947, 0.6864], ["B", 0.4944, 0.6728, 0.9607], ["O", 0.9692, 0.4743, 0.9655], ["O", 0.3401, 0.6438, 0.6031], ["O", 0.1874, 0.3305, 0.606]]}, "structure_after_r2scan": {"lattice_angstrom": [[9.567, 5.524, 0.0], [-9.567, 5.524, 0.0], [0.0, 0.0, 49.338]], "sites_fractional": [["Ga", 0.0011, 0.5006, 0.5699], ["Ga", 0.1631, 0.8338, 0.5677], ["Ga", 0.0029, 0.9955, 0.5684], ["Ga", 0.1669, 0.3328, 0.568], ["Ga", 0.3314, 0.6638, 0.5665], ["Ga", 0.331, 0.1748, 0.5694], ["Ga", 0.4997, 0.5008, 0.5699], ["Ga", 0.667, 0.8312, 0.563], ["Ga", 0.4984, 0.0018, 0.5689], ["Ga", 0.6675, 0.3325, 0.5695], ["Ga", 0.8348, 0.6668, 0.5684], ["Ga", 0.8321, 0.1663, 0.5693], ["N", 0.1655, 0.6676, 0.5554], ["N", 0.3336, 0.0056, 0.5567], ["N", 0.1633, 0.1667, 0.5546], ["N", 0.3336, 0.4981, 0.5549], ["N", 0.4999, 0.8346, 0.5559], ["N", 0.503, 0.3363, 0.5564], ["N", 0.666, 0.6649, 0.555], ["N", 0.8353, 0.9997, 0.5565], ["N", 0.6655, 0.1648, 0.5554], ["N", 0.8347, 0.4989, 0.5565], ["N", 0.9968, 0.8301, 0.5538], ["N", 0.9995, 0.3335, 0.5564], ["Ga", 0.1653, 0.6665, 0.5161], ["Ga", 0.3333, 0.0015, 0.5167], ["Ga", 0.1666, 0.1669, 0.5159], ["Ga", 0.3335, 0.4989, 0.5159], ["Ga", 0.4989, 0.834, 0.5155], ["Ga", 0.5006, 0.3337, 0.5168], ["Ga", 0.6666, 0.6647, 0.5155], ["Ga", 0.8356, 0.0018, 0.5159], ["Ga", 0.6666, 0.1669, 0.5163], ["Ga", 0.8338, 0.4997, 0.5167], ["Ga", 0.9994, 0.8328, 0.5155], ["Ga", 0.0003, 0.3339, 0.5166], ["N", 0.0, 0.5, 0.5031], ["N", 0.1667, 0.8333, 0.5031], ["N", 0.0, 0.0, 0.5031], ["N", 0.1667, 0.3333, 0.5031], ["N", 0.3333, 0.6667, 0.5031], ["N", 0.3333, 0.1667, 0.5031], ["N", 0.5, 0.5, 0.5031], ["N", 0.6667, 0.8333, 0.5031], ["N", 0.5, 0.0, 0.5031], ["N", 0.6667, 0.3333, 0.5031], ["N", 0.8333, 0.6667, 0.5031], ["N", 0.8333, 0.1667, 0.5031], ["Ga", 0.0, 0.5, 0.4634], ["Ga", 0.1667, 0.8333, 0.4634], ["Ga", 0.0, 0.0, 0.4634], ["Ga", 0.1667, 0.3333, 0.4634], ["Ga", 0.3333, 0.6667, 0.4634], ["Ga", 0.3333, 0.1667, 0.4634], ["Ga", 0.5, 0.5, 0.4634], ["Ga", 0.6667, 0.8333, 0.4634], ["Ga", 0.5, 0.0, 0.4634], ["Ga", 0.6667, 0.3333, 0.4634], ["Ga", 0.8333, 0.6667, 0.4634], ["Ga", 0.8333, 0.1667, 0.4634], ["N", 0.1667, 0.6667, 0.4504], ["N", 0.3333, 1.0, 0.4504], ["N", 0.1667, 0.1667, 0.4504], ["N", 0.3333, 0.5, 0.4504], ["N", 0.5, 0.8333, 0.4504], ["N", 0.5, 0.3333, 0.4504], ["N", 0.6667, 0.6667, 0.4504], ["N", 0.8333, 1.0, 0.4504], ["N", 0.6667, 0.1667, 0.4504], ["N", 0.8333, 0.5, 0.4504], ["N", 0.0, 0.8333, 0.4504], ["N", 1.0, 0.3333, 0.4504], ["Ga", 0.1667, 0.6667, 0.4108], ["Ga", 0.3333, 1.0, 0.4108], ["Ga", 0.1667, 0.1667, 0.4108], ["Ga", 0.3333, 0.5, 0.4108], ["Ga", 0.5, 0.8333, 0.4108], ["Ga", 0.5, 0.3333, 0.4108], ["Ga", 0.6667, 0.6667, 0.4108], ["Ga", 0.8333, 1.0, 0.4108], ["Ga", 0.6667, 0.1667, 0.4108], ["Ga", 0.8333, 0.5, 0.4108], ["Ga", 0.0, 0.8333, 0.4108], ["Ga", 1.0, 0.3333, 0.4108], ["N", 0.0, 0.5, 0.3978], ["N", 0.1667, 0.8333, 0.3978], ["N", 0.0, 0.0, 0.3978], ["N", 0.1667, 0.3333, 0.3978], ["N", 0.3333, 0.6667, 0.3978], ["N", 0.3333, 0.1667, 0.3978], ["N", 0.5, 0.5, 0.3978], ["N", 0.6667, 0.8333, 0.3978], ["N", 0.5, 0.0, 0.3978], ["N", 0.6667, 0.3333, 0.3978], ["N", 0.8333, 0.6667, 0.3978], ["N", 0.8333, 0.1667, 0.3978], ["Ga", 0.0, 0.5, 0.3581], ["Ga", 0.1667, 0.8333, 0.3581], ["Ga", 0.0, 0.0, 0.3581], ["Ga", 0.1667, 0.3333, 0.3581], ["Ga", 0.3333, 0.6667, 0.3581], ["Ga", 0.3333, 0.1667, 0.3581], ["Ga", 0.5, 0.5, 0.3581], ["Ga", 0.6667, 0.8333, 0.3581], ["Ga", 0.5, 0.0, 0.3581], ["Ga", 0.6667, 0.3333, 0.3581], ["Ga", 0.8333, 0.6667, 0.3581], ["Ga", 0.8333, 0.1667, 0.3581], ["N", 0.1667, 0.6667, 0.3451], ["N", 0.3333, 1.0, 0.3451], ["N", 0.1667, 0.1667, 0.3451], ["N", 0.3333, 0.5, 0.3451], ["N", 0.5, 0.8333, 0.3451], ["N", 0.5, 0.3333, 0.3451], ["N", 0.6667, 0.6667, 0.3451], ["N", 0.8333, 1.0, 0.3451], ["N", 0.6667, 0.1667, 0.3451], ["N", 0.8333, 0.5, 0.3451], ["N", 0.0, 0.8333, 0.3451], ["N", 1.0, 0.3333, 0.3451], ["H", 0.3333, 1.0, 0.3245], ["H", 0.1667, 0.1667, 0.3245], ["H", 0.3333, 0.5, 0.3245], ["H", 0.5, 0.8333, 0.3245], ["H", 0.6667, 0.6667, 0.3245], ["H", 0.6667, 0.1667, 0.3245], ["H", 0.8333, 0.5, 0.3245], ["H", 0.0, 0.8333, 0.3245], ["H", 1.0, 0.3333, 0.3245], ["Ga", 0.0007, 0.4995, 0.0028], ["Ga", 0.1667, 0.8354, 0.9987], ["Ga", 0.0017, 0.0046, 0.0001], ["Ga", 0.1685, 0.334, 0.0], ["Ga", 0.3335, 0.6689, 0.9998], ["Ga", 0.3244, 0.1551, 0.0011], ["Ga", 0.4998, 0.4992, 0.0001], ["Ga", 0.6649, 0.8331, 0.9994], ["Ga", 0.5035, 0.008, 0.0003], ["Ga", 0.6736, 0.333, 0.0], ["Ga", 0.8341, 0.6678, 0.9996], ["Ga", 0.8384, 0.1708, 0.0001], ["N", 0.1681, 0.667, 0.0131], ["N", 0.3337, 0.9948, 0.0141], ["N", 0.1671, 0.1688, 0.0143], ["N", 0.3354, 0.5008, 0.0131], ["N", 0.5004, 0.8386, 0.0126], ["N", 0.4996, 0.329, 0.0101], ["N", 0.6665, 0.665, 0.0127], ["N", 0.8291, 0.9996, 0.0127], ["N", 0.673, 0.1696, 0.0138], ["N", 0.8321, 0.5008, 0.0139], ["N", 0.0003, 0.8365, 0.0123], ["N", 0.0029, 0.3339, 0.014], ["Ga", 0.1678, 0.6675, 0.0525], ["Ga", 0.3331, 0.9983, 0.0529], ["Ga", 0.1662, 0.1671, 0.053], ["Ga", 0.333, 0.4999, 0.0524], ["Ga", 0.5002, 0.8345, 0.0521], ["Ga", 0.5, 0.3328, 0.0519], ["Ga", 0.6671, 0.6668, 0.0523], ["Ga", 0.8322, 0.9998, 0.0523], ["Ga", 0.6677, 0.1666, 0.0529], ["Ga", 0.8328, 0.5003, 0.053], ["Ga", 0.0004, 0.834, 0.052], ["Ga", 0.0005, 0.3329, 0.053], ["N", 0.0, 0.5, 0.0656], ["N", 0.1667, 0.8333, 0.0656], ["N", 0.0, 0.0, 0.0656], ["N", 0.1667, 0.3333, 0.0656], ["N", 0.3333, 0.6667, 0.0656], ["N", 0.3333, 0.1667, 0.0656], ["N", 0.5, 0.5, 0.0656], ["N", 0.6667, 0.8333, 0.0656], ["N", 0.5, 0.0, 0.0656], ["N", 0.6667, 0.3333, 0.0656], ["N", 0.8333, 0.6667, 0.0656], ["N", 0.8333, 0.1667, 0.0656], ["Ga", 0.0, 0.5, 0.1053], ["Ga", 0.1667, 0.8333, 0.1053], ["Ga", 0.0, 0.0, 0.1053], ["Ga", 0.1667, 0.3333, 0.1053], ["Ga", 0.3333, 0.6667, 0.1053], ["Ga", 0.3333, 0.1667, 0.1053], ["Ga", 0.5, 0.5, 0.1053], ["Ga", 0.6667, 0.8333, 0.1053], ["Ga", 0.5, 0.0, 0.1053], ["Ga", 0.6667, 0.3333, 0.1053], ["Ga", 0.8333, 0.6667, 0.1053], ["Ga", 0.8333, 0.1667, 0.1053], ["N", 0.1667, 0.6667, 0.1183], ["N", 0.3333, 1.0, 0.1183], ["N", 0.1667, 0.1667, 0.1183], ["N", 0.3333, 0.5, 0.1183], ["N", 0.5, 0.8333, 0.1183], ["N", 0.5, 0.3333, 0.1183], ["N", 0.6667, 0.6667, 0.1183], ["N", 0.8333, 1.0, 0.1183], ["N", 0.6667, 0.1667, 0.1183], ["N", 0.8333, 0.5, 0.1183], ["N", 0.0, 0.8333, 0.1183], ["N", 1.0, 0.3333, 0.1183], ["Ga", 0.1667, 0.6667, 0.1579], ["Ga", 0.3333, 1.0, 0.1579], ["Ga", 0.1667, 0.1667, 0.1579], ["Ga", 0.3333, 0.5, 0.1579], ["Ga", 0.5, 0.8333, 0.1579], ["Ga", 0.5, 0.3333, 0.1579], ["Ga", 0.6667, 0.6667, 0.1579], ["Ga", 0.8333, 1.0, 0.1579], ["Ga", 0.6667, 0.1667, 0.1579], ["Ga", 0.8333, 0.5, 0.1579], ["Ga", 0.0, 0.8333, 0.1579], ["Ga", 1.0, 0.3333, 0.1579], ["N", 0.0, 0.5, 0.1709], ["N", 0.1667, 0.8333, 0.1709], ["N", 0.0, 0.0, 0.1709], ["N", 0.1667, 0.3333, 0.1709], ["N", 0.3333, 0.6667, 0.1709], ["N", 0.3333, 0.1667, 0.1709], ["N", 0.5, 0.5, 0.1709], ["N", 0.6667, 0.8333, 0.1709], ["N", 0.5, 0.0, 0.1709], ["N", 0.6667, 0.3333, 0.1709], ["N", 0.8333, 0.6667, 0.1709], ["N", 0.8333, 0.1667, 0.1709], ["Ga", 0.0, 0.5, 0.2106], ["Ga", 0.1667, 0.8333, 0.2106], ["Ga", 0.0, 0.0, 0.2106], ["Ga", 0.1667, 0.3333, 0.2106], ["Ga", 0.3333, 0.6667, 0.2106], ["Ga", 0.3333, 0.1667, 0.2106], ["Ga", 0.5, 0.5, 0.2106], ["Ga", 0.6667, 0.8333, 0.2106], ["Ga", 0.5, 0.0, 0.2106], ["Ga", 0.6667, 0.3333, 0.2106], ["Ga", 0.8333, 0.6667, 0.2106], ["Ga", 0.8333, 0.1667, 0.2106], ["N", 0.1667, 0.6667, 0.2235], ["N", 0.3333, 1.0, 0.2235], ["N", 0.1667, 0.1667, 0.2235], ["N", 0.3333, 0.5, 0.2235], ["N", 0.5, 0.8333, 0.2235], ["N", 0.5, 0.3333, 0.2235], ["N", 0.6667, 0.6667, 0.2235], ["N", 0.8333, 1.0, 0.2235], ["N", 0.6667, 0.1667, 0.2235], ["N", 0.8333, 0.5, 0.2235], ["N", 0.0, 0.8333, 0.2235], ["N", 1.0, 0.3333, 0.2235], ["H", 0.3333, 1.0, 0.2442], ["H", 0.1667, 0.1667, 0.2442], ["H", 0.3333, 0.5, 0.2442], ["H", 0.5, 0.8333, 0.2442], ["H", 0.6667, 0.6667, 0.2442], ["H", 0.6667, 0.1667, 0.2442], ["H", 0.8333, 0.5, 0.2442], ["H", 0.0, 0.8333, 0.2442], ["H", 1.0, 0.3333, 0.2442], ["Ti", 0.9826, 0.6436, 0.9466], ["B", 0.9231, 0.223, 0.7249], ["O", 0.8253, 0.2877, 0.814], ["Ti", 0.7063, 0.1973, 0.6255], ["O", 0.1035, 0.8298, 0.6817], ["O", 0.5497, 0.0596, 0.6505], ["B", 0.8026, 0.7125, 0.6774], ["B", 0.4841, 0.5154, 0.6319], ["O", 0.8927, 0.8179, 0.6938], ["O", 0.4215, 0.3042, 0.9457], ["O", 0.6098, 0.3368, 0.7318], ["O", 0.8636, 0.435, 0.7752], ["O", 0.9222, 0.5951, 0.637], ["Ti", 0.7157, 0.5343, 0.8365], ["B", 0.9669, 0.3785, 0.9044], ["O", 0.9682, 0.0381, 0.9655], ["B", 0.1517, 0.0829, 0.6544], ["Ti", 0.0051, 0.1822, 0.9449], ["O", 0.0636, 0.927, 0.9145], ["O", 0.5871, 0.9402, 0.8101], ["O", 0.8082, 0.7135, 0.8248], ["B", 0.4544, 0.101, 0.8549], ["B", 0.9417, 0.8226, 0.8216], ["O", 0.1837, 0.2109, 0.6442], ["O", 0.9637, 0.4249, 0.8792], ["O", 0.6914, 0.596, 0.6886], ["O", 0.7147, 0.4214, 0.8103], ["O", 0.0072, 0.6917, 0.9099], ["O", 0.3672, 0.6643, 0.9633], ["O", 0.8193, 0.5178, 0.8634], ["O", 0.0282, 0.4963, 0.6072], ["O", 0.4874, 0.5329, 0.9605], ["O", 0.8218, 0.682, 0.6041], ["O", 0.5111, 0.54, 0.6053], ["B", 0.3753, 0.0383, 0.7775], ["O", 0.2593, 0.2245, 0.8744], ["B", 0.9423, 0.4177, 0.7558], ["O", 0.058, 0.1539, 0.7719], ["O", 0.5014, 0.3631, 0.6889], ["O", 0.4895, 0.0124, 0.8428], ["B", 0.3013, 0.2116, 0.849], ["O", 0.0665, 0.8433, 0.8713], ["B", 0.2277, 0.2511, 0.618], ["O", 0.132, 0.5953, 0.648], ["Ti", 0.244, 0.8007, 0.6729], ["O", 0.06, 0.3316, 0.9096], ["O", 0.3357, 0.6262, 0.7593], ["Ti", 0.2898, 0.1219, 0.9373], ["B", 0.5873, 0.4846, 0.6752], ["O", 0.156, 0.3169, 0.9633], ["O", 0.8227, 0.7292, 0.65], ["O", 0.6432, 0.1285, 0.6942], ["O", 0.6789, 0.3167, 0.6063], ["O", 0.6089, 0.1843, 0.9226], ["B", 0.4994, 0.1286, 0.9048], ["O", 0.3896, 0.1962, 0.7258], ["O", 0.9679, 0.9544, 0.8171], ["B", 0.5032, 0.3097, 0.7131], ["B", 0.4312, 0.7706, 0.7595], ["B", 0.0449, 0.8165, 0.8984], ["O", 0.3728, 0.4518, 0.9178], ["O", 0.0504, 0.7961, 0.825], ["B", 0.6398, 0.8966, 0.7898], ["O", 0.8434, 0.6502, 0.9627], ["O", 0.0642, 0.6369, 0.8558], ["B", 0.4889, 0.9758, 0.8163], ["B", 0.4575, 0.9599, 0.6314], ["O", 0.2761, 0.4723, 0.8658], ["B", 0.0224, 0.5656, 0.6303], ["B", 0.0341, 0.0943, 0.7465], ["B", 0.1133, 0.2886, 0.7802], ["O", 0.8821, 0.3806, 0.9244], ["O", 0.8148, 0.154, 0.606], ["O", 0.2338, 0.6886, 0.7005], ["B", 0.7775, 0.2183, 0.6839], ["O", 0.3172, 0.2237, 0.6044], ["B", 0.1464, 0.9409, 0.7503], ["O", 0.8671, 0.2226, 0.9616], ["B", 0.9472, 0.5265, 0.8671], ["B", 0.037, 0.0356, 0.9133], ["B", 0.9196, 0.2433, 0.8108], ["B", 0.0631, 0.758, 0.8506], ["B", 0.3134, 0.5247, 0.7781], ["O", 0.0837, 0.0359, 0.6784], ["O", 0.5672, 0.4876, 0.6481], ["O", 0.0406, 0.9948, 0.604], ["O", 0.5135, 0.0766, 0.9653], ["Ti", 0.1976, 0.7033, 0.7356], ["O", 0.2862, 0.286, 0.8279], ["O", 0.8886, 0.2502, 0.7], ["O", 0.1249, 0.8166, 0.7399], ["O", 0.3631, 0.1343, 0.8432], ["O", 0.3988, 0.9604, 0.6879], ["Ti", 0.2304, 0.354, 0.8936], ["O", 0.3767, 0.8431, 0.7483], ["O", 0.9245, 0.0463, 0.9129], ["B", 0.4972, 0.2199, 0.7441], ["O", 0.5411, 0.5049, 0.8448], ["O", 0.62, 0.7827, 0.9636], ["Ti", 0.37, 0.4699, 0.8349], ["O", 0.5257, 0.1616, 0.8783], ["O", 0.3912, 0.9704, 0.7988], ["O", 0.3664, 0.5591, 0.8036], ["O", 0.131, 0.7687, 0.9636], ["O", 0.7963, 0.2699, 0.6581], ["O", 0.2361, 0.3895, 0.7695], ["O", 0.1811, 0.9945, 0.6397], ["O", 0.5175, 0.013, 0.6064], ["B", 0.8029, 0.3803, 0.7992], ["O", 0.0469, 0.3292, 0.7986], ["Ti", 0.2281, 0.5218, 0.6266], ["B", 0.853, 0.665, 0.6295], ["O", 0.1468, 0.8461, 0.6037], ["O", 0.3711, 0.5186, 0.6438], ["B", 0.1208, 0.9438, 0.6148], ["O", 0.2344, 0.0532, 0.9698], ["O", 0.974, 0.1329, 0.7265], ["O", 0.3487, 0.8431, 0.6396], ["O", 0.2467, 0.0108, 0.7693], ["O", 0.4951, 0.1509, 0.7666], ["O", 0.3648, 0.0502, 0.9141], ["B", 0.6066, 0.183, 0.9501], ["B", 0.8635, 0.3485, 0.9527], ["B", 0.8774, 0.9989, 0.8094], ["O", 0.9068, 0.2848, 0.7477], ["O", 0.7123, 0.3116, 0.9621], ["O", 0.8913, 0.1176, 0.8206], ["O", 0.1592, 0.1655, 0.9216], ["O", 0.0615, 0.9896, 0.741], ["O", 0.7737, 0.9217, 0.7911], ["B", 0.5273, 0.0482, 0.679], ["O", 0.563, 0.8191, 0.7684], ["O", 0.0557, 0.531, 0.7457], ["B", 0.4221, 0.4265, 0.9409], ["B", 0.0289, 0.8972, 0.6853], ["B", 0.4917, 0.6723, 0.9604], ["O", 0.9663, 0.4777, 0.9657], ["O", 0.3206, 0.6484, 0.603], ["O", 0.1809, 0.34, 0.6065]]}, "definitions": "The barrier for holes is the channel's valence edge less the insulator's, and that for electrons is the insulator's conduction edge less the channel's. By our own rule, the glass's valence edge passes over one filled level for every 20 anions, which in oxides usually puts it 0.2 to 0.7 eV under the highest, and with nitrogen can put it further. Its conduction edge passes over up to as many empty levels that are spread over fewer than ten atoms.", "run_times": ["r²SCAN and HSE06 on the channel's crystal (4 atoms): 11 s on 16 vCPUs (Intel Xeon).", "melt, quench and vibrations of the glass with PET-MAD, 6 runs (130 atoms): 1,421 to 1,975 s each on 4 vCPUs (Intel Xeon).", "r²SCAN relaxation of the glass in the DFT code, 6 runs (130 atoms): 247 to 1,695 s each on 16 vCPUs (AMD EPYC, Intel Xeon).", "levels of the glass in the DFT code, once with HSE06 and twice with dielectric-dependent PBE0, 6 runs (130 atoms): 277 to 676 s each on 16 vCPUs (AMD EPYC).", "melt and quench of the insulator on the channel with PET-MAD, 10 runs (307 atoms): 823 to 2,162 s each on 16 vCPUs (AMD EPYC, Intel Xeon).", "r²SCAN relaxation of the stack in the DFT code, 10 runs (397 atoms): 432 to 955 s each on 16 vCPUs (AMD EPYC, Intel Xeon)."]}